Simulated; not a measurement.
{"formula": "Ag3TeS", "space_group": "R-3", "property": "plasma frequency and Fermi velocity", "method": {"name": "r²SCAN", "program": "The DFT code and BoltzTraP2 26.3.1", "known_error": "In our tests on 28 metals, its plasma frequencies missed the measured ones by 13% in the median and were mostly too high, most of all in the magnets Fe and FeSn, at 1.7 and 2.6 times the measured."}, "notes": ["BoltzTraP2 interpolated the bands from 464 irreducible k-points. The sums over the Fermi surface are at 300 K, without spin–orbit coupling. The plasma frequency is Drude's, unscreened. All electrons are taken to have one mean free path λ, which isn't calculated. Correlations that make electrons heavier are left out."], "caution": "The crystal's structure or ground state is in some doubt; see the notes after the results.", "values": {"plasma_frequency_eV": 1.85, "rms_fermi_velocity_1e5_m_per_s": 2.16, "resistivity_times_mean_free_path_1e-16_ohm_m2": 36.5, "lowest_plasma_frequency_eV": 1.67, "highest_plasma_frequency_eV": 2.17, "resistivity_times_mean_free_path_along_best_axis_1e-16_ohm_m2": 29.4, "resistivity_times_mean_free_path_along_worst_axis_1e-16_ohm_m2": 41.4}, "structure": {"cell": {"a": 6.783, "c": 16.428}, "sites": [["Ag", "18f", 0.0307, 0.254, 0.0723], ["Te", "6c", 0, 0, 0.231], ["S", "6c", 0, 0, 0.4365]], "relaxed_in": "r²SCAN", "starting_structure": "a calculated one from the Alexandria database"}, "ground_state": {"method": "r²SCAN", "program": "dft", "energy_above_hull_meV_per_atom": 100, "magnetic_order": "none"}, "notes_on_the_results": {"notes": ["The plasma frequency is 1.67 eV in the ab plane and 2.17 along c, with a root mean square of 1.85. On their own k-mesh, these sums have 0.62 states per eV and atom at the Fermi level.", "The resistivity times λ is 41.4 × 10⁻¹⁶ Ω m² in the ab plane and 29.4 along c, with a harmonic mean of 36.5.", "The remaining notes are on the crystal's structure and ground state.", "Another structure of this formula, one from Alexandria in space group P-1, lies 40 meV per atom below the crystal."]}, "run_times": {"this_property": ["r²SCAN single point with band energies, 5 runs (10 atoms, 6×6×6 k-mesh): from 9 s (bands at 464 k-points) to 70 s (bands at 320 k-points) on 16 vCPUs, summing to 2.1 min.", "BoltzTraP2, band interpolation and Boltzmann transport, 3 runs (10 atoms, 4 bands): from 3 s (172 irreducible k-points) to 4 s (60 irreducible k-points) on 4 vCPUs (AMD EPYC), summing to 10 s.", "Together these used 34 vCPU-minutes."]}}